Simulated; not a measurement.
{"formula": "Ge2ON2", "space_group": "Cmc2_1", "property": "point defect", "of": {"defect": "Al on Ge's site"}, "method": {"name": "r²SCAN supercell at one k-point, searched from several starting structures in PBEsol, relaxed in VASP, given its energies by single points in our DFT code, corrected for its size, and set against HSE06's band edges", "program": "VASP 6.6.1 for the supercells' structures, with our DFT code for their energies, our DFT code for the band edges and the permittivity, and pydefect 0.10.1 for the correction", "known_error": "Twenty-four acceptors' levels were 0.26 eV from measured ones on average, and mostly too deep, and localised holes were up to 0.8 eV too deep; formation energies were 0.5 eV off for Schottky and Frenkel pairs, nearly all in halides, and a like calculation of neutral oxygen vacancies was 0.8 eV off. All those tests but the oxygen vacancies' had VASP's energies for the supercells, and not our DFT code's. The cells weren't relaxed again in our DFT code, which would usually change the energies only slightly. A capture's relaxation and emission peak are more sensitive to that."}, "notes": ["Charges from +1 to −1 were calculated, in a supercell of 60 atoms whose images lie 9.8 Å apart. There, at one mean-value k-point, away from Γ, VASP relaxed eight defect structures with PBEsol, and then, with r²SCAN, the best at each charge that the defect held. A relaxation stops, often at its first step in the second functional, once it is predicted to gain under 4 meV more in the first or 8 meV in the second, and that gain is counted. One that runs out of steps may have up to 50 meV left. The size correction (after Kumagai and Oba) uses a static permittivity of 6.6 to 7.6 by axis.", "The remaining notes are on the crystal's structure and ground state.", "The gap in r²SCAN is typically 20 to 30% too narrow, by our tests."], "caution": "Some of these results are doubtful; see the notes after them.", "structure": {"cell": {"a": 9.33, "b": 5.775, "c": 5.124}, "sites": [["Ge", "8b", 0.1751, 0.1542, 0], ["O", "4a", 0, 0.2404, 0.0817], ["N", "8b", 0.2083, 0.1283, 0.6508]], "relaxed_in": "r²SCAN", "starting_structure": "a measured one from the Crystallography Open Database"}, "values": {"host_band_gap_eV": 4.43, "stable_charges": [0, -1], "further_charges_may_be_stable": true, "transition_levels": [{"charges": "0/-1", "above_valence_band_eV": 1.39, "below_conduction_band_eV": 3.05, "kind": "hole localised at the defect"}], "formation_energy_with_fermi_level_at_valence_band_top_eV": {"0": 2.94, "-1": 4.33}, "formation_energy_with_fermi_level_in_mid_gap_eV": 2.11, "growth_for_these_energies": {"chemical_potentials_from_elements_at_0_K_eV": {"Al": -4.23, "Ge": 0.0}, "in_equilibrium_with": ["elemental Ge", "solid Ge₃N₄ from the Materials Project", "solid GeO₂ from the Materials Project", "solid Al₂GeO₅ (structure by analogy)"]}, "unpaired_electrons": {"0": 1, "-1": 0}, "capture_of_a_carrier": {"charge_before": 0, "captures": "electron", "zero_phonon_line_eV": 3.05, "relaxation_energy_eV": 0.83, "mean_phonon_energy_meV": 66, "huang_rhys_factor": 12.5, "classical_barrier_to_nonradiative_capture_eV": 1.49, "emission_peak_if_radiative_eV": 2.22, "emission_width_at_300_K_eV": 0.6}}, "ground_state": {"method": "r²SCAN", "program": "our DFT code", "energy_above_hull_meV_per_atom": 4, "magnetic_order": "none"}, "notes_on_the_results": {"notes": ["Aligned by the mean electrostatic potential, HSE06's valence-band top lies 0.64 eV below r²SCAN's, and its conduction-band bottom 0.34 eV above r²SCAN's, whose gap is 3.45 eV with the supercell's settings. Unless it is said below, a deep level stays put while those edges move, so its depth changes by that edge's shift.", "The formation energies and levels are from single points in our DFT code with r²SCAN, at the same k-point, on the structures that VASP relaxed: the perfect cell's and the defect's at charges of +1, 0 and −1, and also as the trapped hole distorts it. The elements' energies are our DFT code's too, as the chemical potentials are. The structures, the spins, the orbitals that decide which states count and the relaxation that follows a capture are VASP's. So are r²SCAN's own gap and band edges above, and the energy by which the perfect crystal traps a carrier, which therefore compares only roughly with the energies here.", "At the level (0/−1) the hole is localised on a single N (one with 1 Al and 2 Ge neighbours). Its energy is taken from the orbital that it empties, in the distorted cell with that orbital filled, since r²SCAN would spread it out, and moves with the valence-band top from r²SCAN to HSE06. It isn't known whether the defect can turn positive, since no starting structure put a second hole into the first one's distortion.", "At a charge of −1, it has 1 O at 1.73 Å and 3 N at 1.84 Å, where Ge had 1 O at 1.76 Å and 3 N at 1.83 Å. At a charge of 0 the defect has the localised hole. 70% of its orbital is on one N. The N's 2 bonds to Ge, of 1.81 Å, lengthen by 0.08 Å, and its bond to Al, of 1.84 Å, lengthens by 0.07 Å.", "By these energies the crystal can't form from N₂ and O₂ at 1000 K and 1 bar (−1.03 eV for N and −1.10 eV for O), so, of the growths that its competing phases allow, the one that needs the least of those gases is taken, whether or not it is the best. These energies put the crystal 4 meV per atom above its competing phases of other formulas, which is within the functional's error, so it is taken as level with them, which narrows the chemical potentials' range or fixes them.", "At a charge of 0 the defect can capture an electron from the conduction-band bottom, which frees 3.05 eV. The atoms then move, by 1.8 amu^½ Å in mass-weighted distance, and give 0.83 eV to phonons, so the emission peaks at 2.22 eV. Of that relaxation, 0.24 eV is the correction for the cell's size, mostly for the ions' polarisation beyond it. The motion and its forces are only those within the cell. By the forces that set off that motion, the phonons' mean energy is 66 meV, and so the Huang–Rhys factor is 13. That makes the band 0.55 eV wide at half its height in the cold, and 0.60 eV at 300 K. The two states' parabolas cross 1.5 eV up, which is the classical barrier to capture without light. Any error in HSE06's gap passes into these energies. Stiff modes rule the phonons' mean energy, so the Huang–Rhys factor is a lower bound. In our tests in GaN, this method's emission peaks were 0.15 to 0.9 eV too low.", "By this method a hole also traps itself in the perfect crystal, by 0.40 eV, so no more than the rest of its depth binds it to the defect.", "With the Fermi level less than 0.11 eV below the conduction-band bottom its energy is below zero, so it would form until it had pushed the Fermi level back.", "Only the nearest neighbours are listed, so longer bonds may be left out. HSE06 often makes so wide a gap too narrow, by a few tenths of an eV or, in the widest, by over 2 eV, so levels may lie further from one edge or both than is given, and one just inside the true gap may be missed. The edges' error also passes into the formation energies of charged states, and of those with a shallow or localised carrier.", "The remaining notes are on the crystal's structure and ground state.", "Only estimates put some other structures of this formula higher, so one may still be lower. They rest partly on a stored DFT result in VASP's r²SCAN, shifted by a fit to the scale of our DFT code's r²SCAN, and partly on structures that a learned potential relaxed, and DFT didn't."]}, "run_times": {"this_property": ["Our DFT code, r²SCAN single point, 6 runs: from 11 s (10 atoms, 72 k-points) to 61 s (60 atoms, 1 k-point, spin-polarised) on 4 vCPUs, summing to 3.5 min.", "Our DFT code, HSE06 single point with band energies (10 atoms, 48 k-points, bands at 2 k-points): 41 s on 16 vCPUs (AMD EPYC).", "Our DFT code, r²SCAN single point with band energies, 2 runs (10 atoms, 180 k-points): 15 s (bands at 4 k-points) and 22 s (bands at 16 k-points) on 4 vCPUs.", "Our DFT code, r²SCAN DFPT Γ-point phonons, permittivity and Born charges with their ground state (10 atoms, 72 k-points, further k-points of its own for the field's response): 11 s on 16 vCPUs (AMD EPYC).", "pydefect, finite-size charge corrections, 14 runs: 2 to 5 s each on 4 vCPUs, summing to 37 s.", "Its runs, timed or not, include those on the perfect crystal, and any on an element, but not those behind its hull of competing phases."]}}